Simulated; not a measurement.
{"formula": "C16H20N2O", "space_group": "C2", "property": "band gap", "method": {"name": "HSE06, without phonons or spin–orbit coupling, but for the values that name the coupling", "program": "dft", "known_error": "In our tests on crystals of molecules or rare-gas atoms, HSE06's gap was 2 to 4.6 eV narrower than our G₀W₀'s and 3.8 narrower than one measured band gap, though 0.3 above one edge of absorption."}, "notes": ["Coordinates of k are in the reciprocal axes of the conventional cell."], "caution": "The crystal's structure or ground state is in some doubt; see the notes after the results.", "values": {"band_gap_eV": 4.5, "gap_type": "direct", "valence_top_at": "zone-boundary point k = (1, 0, −0.5)", "conduction_bottom_at": "zone-boundary point k = (1, 0, −0.5)", "least_direct_gap_eV": 4.5, "band_gap_with_spin_orbit_eV": 4.5}, "structure": {"cell": {"a": 19.794, "b": 4.815, "c": 16.442, "beta": 117.28}, "sites": [["C", "4c", 0.0014, 0.0129, 0.2569], ["C", "4c", -0.0036, 0.7644, 0.1384], ["C", "4c", 0.0315, 1, 0.84], ["C", "4c", 0.0482, 0.785, 0.2919], ["C", "4c", 0.0672, 0.7913, 0.4531], ["C", "4c", 0.099, 0.7014, 0.3886], ["C", "4c", 0.1311, 0.2978, 0.0716], ["C", "4c", 0.1474, 0.2751, 0.6961], ["C", "4c", 0.1609, 0.1021, 0.141], ["C", "4c", 0.1794, 0.8221, 0.4211], ["C", "4c", 0.1783, 0.4356, 0.0428], ["C", "4c", 0.2146, 0.6761, 0.8462], ["C", "4c", 0.2145, 0.7111, 0.3634], ["C", "4c", 0.2327, 0.3227, 0.7415], ["C", "4c", 0.2385, 0.039, 0.1832], ["C", "4c", 0.2446, 0.8737, 0.9158], ["H", "4c", 0.0141, 0.6781, 0.9268], ["H", "4c", 0.008, 0.1715, 0.7031], ["H", "4c", 0.0106, 0.7046, 0.4318], ["H", "4c", 0.0626, 0.0175, 0.4546], ["H", "4c", 0.0712, 0.145, 0.8884], ["H", "4c", 0.0725, 0.457, 0.2242], ["H", "4c", 0.0705, 0.3406, 0.0394], ["H", "4c", 0.1046, 0.7223, 0.5228], ["H", "4c", 0.1045, 0.4746, 0.3909], ["H", "4c", 0.1301, 0.197, 0.746], ["H", "4c", 0.1161, 0.4665, 0.6661], ["H", "4c", 0.1321, 0.1198, 0.6422], ["H", "4c", 0.1236, -0.004, 0.1629], ["H", "4c", 0.1553, 0.5899, 0.9889], ["H", "4c", 0.1541, 0.6332, 0.8149], ["H", "4c", 0.1762, 0.0487, 0.4176], ["H", "4c", 0.2151, 0.7629, 0.4924], ["H", "4c", 0.2075, 0.9809, 0.9376], ["H", "4c", 0.2346, 0.1044, 0.3347], ["H", "4c", 0.2605, 0.125, 0.771], ["O", "4c", 0.2158, 0.4574, 0.3508], ["N", "4c", 0.045, 0.6382, 0.2188], ["N", "4c", 0.241, 0.8987, 0.3253]], "relaxed_in": "r²SCAN+rVV10", "starting_structure": "a measured one from the Crystallography Open Database"}, "ground_state": {"method": "r²SCAN+rVV10", "program": "dft", "energy_above_hull_meV_per_atom": 127, "band_gap_eV": 3.67, "magnetic_order": "none"}, "notes_on_the_results": {"notes": ["The valence bands are as high at Γ, to within 0.01 eV.", "Spin–orbit coupling doesn't change the gap in r²SCAN on this structure, and so is taken not to change HSE06's.", "The remaining notes are on the crystal's structure and ground state.", "The crystal's relaxation moved far from the starting structure.", "Its volume ends 6% smaller than in the measured structure from which it began. The calculation leaves out thermal and zero-point expansion."]}, "run_times": {"this_property": ["HSE06 single point with band energies (78 atoms, 12 k-points, bands at 4 k-points): 63 s on 32 vCPUs (AMD EPYC).", "r²SCAN single point, 2 runs (78 atoms): 19 s (24 k-points) and 28 s (54 k-points) on 16 vCPUs (Intel Xeon).", "r²SCAN single point with band energies, 2 runs (78 atoms, 24 k-points): 15 s (bands at 10 k-points) and 78 s (bands at 62 k-points) on 16 vCPUs (Intel Xeon).", "r²SCAN+SOC single point with band energies (78 atoms, 24 k-points, with a search for the band edges over many further k-points): 4.2 min on 16 vCPUs (Intel Xeon).", "Together these used 2.3 vCPU-hours.", "Of these, the runs added for a study of the band edges with spin–orbit coupling (methods run: r²SCAN, r²SCAN+SOC) used 1.8 vCPU-hours.", "A calculation may also rest on runs that weren't added for it."]}}